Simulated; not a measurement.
{"formula": "Na2LiGaI4", "space_group": "P2/m", "property": "spin–orbit splittings at the band edges", "method": {"name": "r²SCAN with spin–orbit coupling", "program": "dft", "known_error": "In our tests on 11 semiconductors with no atom heavier than tellurium, r²SCAN's split-off energies were typically 5% under the measured ones (in Carrier and Wei, arXiv:cond-mat/0403409), while its gaps are usually too narrow, and its spin splittings have had only one test against measurement (Sakano et al., arXiv:1205.3005)."}, "notes": ["The bands, and so the gap, were made self-consistent with spin–orbit coupling, with no atom moved.", "The crystal has an inversion, which with time reversal keeps every level twofold, so no band's spins are split.", "Coordinates of k are in the reciprocal axes of the conventional cell.", "The remaining notes are on the crystal's structure and ground state.", "The gap of a halide in r²SCAN+rVV10 is typically 25 to 35% too narrow, by our tests."], "structure": {"cell": {"a": 7.754, "b": 4.479, "c": 7.825, "beta": 109.31}, "sites": [["Na", "1a", 0, 0, 0], ["Na", "1f", 0, 0.5, 0.5], ["Li", "1e", 0.5, 0.5, 0], ["Ga", "1g", 0.5, 0, 0.5], ["I", "2m", 0.2582, 0, 0.7639], ["I", "2n", 0.2508, 0.5, 0.2374]], "relaxed_in": "r²SCAN+rVV10", "starting_structure": "a calculated one from the Alexandria database"}, "values": {"r²SCAN_gap_without_the_coupling_eV": 3.16, "r²SCAN_gap_with_the_coupling_eV": 3.1, "valence_top_at": "near k = (0, 0.12, 0.5)", "conduction_bottom_at": "zone-boundary point k = (0.5, 0, 0)", "valence_spin_splitting_meV": 0, "valence_spin_splitting_coefficient_α_eV_Å": 0, "conduction_spin_splitting_meV": 0, "conduction_spin_splitting_coefficient_α_eV_Å": 0}, "ground_state": {"method": "r²SCAN+rVV10", "program": "dft", "energy_above_hull_meV_per_atom": 58, "magnetic_order": "none"}, "notes_on_the_results": {"notes": ["Without the coupling, neither edge is a threefold level that lies clear of the other bands, so no split-off energy is given."]}, "run_times": {"this_property": ["r²SCAN single point, 2 runs (8 atoms): 4 s (36 k-points) and 8 s (144 k-points) on 4 vCPUs (AMD EPYC).", "r²SCAN single point with band energies, 2 runs (8 atoms, 36 k-points): 6 s (bands at 25 k-points) and 8 s (bands at 96 k-points) on 4 vCPUs (AMD EPYC).", "r²SCAN+SOC single point with band energies (8 atoms, 36 k-points, with a search for the band edges over many further k-points): 15 s on 16 vCPUs (Intel Xeon).", "Together these used 5.7 vCPU-minutes."]}}